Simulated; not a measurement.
{"formula": "SrSc2F8", "space_group": "C2/m", "property": "doping limits", "method": {"name": "r²SCAN supercells of the charged native defects, at one k-point, corrected for their size, and set against HSE06's band edges", "program": "VASP 6.6.1, with our DFT code for the band edges and the permittivity, and pydefect 0.10.1 for the correction", "known_error": "Where two crystals' limits differed by 0.75 eV or more, the one with the lower value had reached the higher measured carrier density in 26 of 26 p-type pairs, mostly against three oxides, and 36 of 47 n-type ones, and in wide gaps the limits can be too hopeful by 0.7 eV or more."}, "notes": ["The limits are from vacancies of Sr, Sc and F; interstitial Sr, Sc and F; the antisites F on Sr, F on Sc, Sr on F, Sc on F, Sc on Sr and Sr on Sc. Net charges are in brackets, with any spin. With its electrons paired, each is taken at its usual charges, or, if it has none, at growing charges of both signs, up to one that is too great for it, and beyond 4 only as far as its ions' full charges lead. Unpaired electrons are tried where one of those states has a level for them. A listed state needn't be the defect's stable one anywhere in the gap, and at a high charge may include carriers that the host traps beside it. The supercell has 66 atoms, and its images lie 9.5 Å apart. There, at one mean-value k-point, away from Γ, VASP relaxed 91 defect structures with PBEsol, and then, with r²SCAN, each defect's best at each charge that it held. A relaxation stops, often at its first step in the second functional, once it is predicted to gain under 4 meV more in the first or 8 meV in the second, and that gain is counted. One that runs out of steps may have up to 50 meV left. The size correction (after Kumagai and Oba) uses a static permittivity of 10.9 to 13.7 by axis.", "A limit is the Fermi level at which the first of these native defects costs nothing, and says nothing of whether a dopant dissolves or is shallow. The growth may be as rich in F as the element is at 0 K, and isn't limited by the hot gas.", "The remaining notes are on the crystal's structure and ground state.", "The gap of a halide in r²SCAN is typically 25 to 35% too narrow, by our tests."], "caution": "Some of these results are doubtful; see the notes after them.", "values": {"host_band_gap_eV": 8.1, "p_type_limit_above_valence_band_eV": 0.85, "n_type_limit_below_conduction_band_eV": 0.08, "growth_for_these_limits": "the best for each doping", "are_only_lower_bounds": true}, "structure": {"cell": {"a": 6.547, "b": 9.784, "c": 4.026, "beta": 100.07}, "sites": [["Sr", "2a", 0, 0, 0], ["Sc", "4h", 0, 0.3237, 0.5], ["F", "4g", 0, 0.2593, 0], ["F", "4i", 0.3928, 0, 0.2216], ["F", "8j", 0.1894, 0.1388, 0.5674]], "relaxed_in": "r²SCAN", "starting_structure": "a calculated one from the Alexandria database"}, "ground_state": {"method": "r²SCAN", "program": "our DFT code", "energy_above_hull_meV_per_atom": 13, "magnetic_order": "none"}, "notes_on_the_results": {"notes": ["Aligned by the mean electrostatic potential, HSE06's valence-band top lies 1.06 eV below r²SCAN's, and its conduction-band bottom 0.77 eV above r²SCAN's, whose gap is 6.28 eV with the supercell's settings. The chemical potentials are bounded by the crystal's competing phases, calculated in our DFT code with r²SCAN at 0 K. Any lower form of its own formula is ignored. These energies put the crystal 13 meV per atom above its competing phases of other formulas, which is within the functional's error, so it is taken as level with them, which narrows the chemical potentials' range or fixes them.", "p-type limit: 0.85 eV, counted from the valence-band top into the gap. With the Fermi level there, the F vacancy (+) costs nothing. This is with chemical potentials, counted from the elements at 0 K, of −12.86 eV for Sr, −17.02 eV for Sc and 0.00 eV for F, in equilibrium with F₂, solid ScF₃ from the Materials Project and solid Sr₂ScF₇ from the Materials Project.", "In that growth, with the Fermi level at the valence-band top, the formation energies, in the order in which the donors would pin it, are −0.85 eV for the F vacancy (+), −0.35 eV for F on Sc (3+, spin 3/2), 0.83 eV for Sc on F (4+), 0.52 eV for F on Sc (2+, spin 2), 1.22 eV for interstitial Sc (3+), 0.42 eV for interstitial F (+), 0.45 eV for Sc on Sr (+), 2.07 eV for Sr on F (3+), 3.47 eV for interstitial Sr (2+), 5.94 eV for Sc on F (3+, spin 1/2), 3.02 eV for F on Sc (+, spin 3/2), 7.21 eV for interstitial Sc (2+, spin 1/2), 8.44 eV for Sr on F (2+, spin 1/2), 12.62 eV for Sc on F (2+) and 15.47 eV for Sr on F (+). Around the F vacancy (+), its 2 nearest Sc (at first 2.11 Å away) move about 0.2 Å outwards, its 4 nearest F (at first 2.43 to 2.49 Å away) move by 0.2 to 0.6 Å inwards, and its nearest Sr (at first 2.57 Å away) moves about 0.15 Å outwards.", "n-type limit: 0.08 eV, counted from the conduction-band bottom into the gap. With the Fermi level there, the Sr vacancy (2−) costs nothing. This is with chemical potentials, counted from the elements at 0 K, of −1.51 eV for Sr, 0.00 eV for Sc and −5.67 eV for F, in equilibrium with elemental Sc, solid ScF₃ from the Materials Project and solid Sr₂ScF₇ from the Materials Project.", "In that growth, with the Fermi level at the conduction-band bottom, the formation energies, in the order in which the acceptors would pin it, are −0.15 eV for the Sr vacancy (2−), 0.24 eV for the F vacancy (−), 0.96 eV for the Sc vacancy (3−), 0.33 eV for Sr on Sc (−), 3.94 eV for F on Sr (3−), 1.36 eV for interstitial F (−), 7.74 eV for F on Sc (3−, spin 1/2), 6.40 eV for F on Sr (2−, spin 1/2), 6.99 eV for the Sc vacancy (2−, spin 1/2), 13.09 eV for F on Sc (2−), 6.95 eV for Sr on F (−), 12.72 eV for F on Sr (−) and 20.57 eV for F on Sc (−, spin 1/2). Around the Sr vacancy (2−), its 12 nearest F (at first 2.54 to 2.76 Å away) move about 0.1 Å outwards.", "HSE06 often falls short in a gap this wide. DD-RSH-CAM, a hybrid whose exact exchange follows the crystal's screening in r²SCAN, puts the band edges 11.9 eV apart, by our DFT code and without spin–orbit coupling. With its edges in place of HSE06's, the same defects would give a p-type limit of 3.27 eV and an n-type limit of 1.50 eV. That can't be trusted across so large a difference, but the limits from HSE06 are probably too hopeful.", "Interstitial Sr (3+), F on Sr (+) and F on Sc (4+) are left out, since each doesn't hold that charge here, and takes electrons from the valence band or from distant atoms. Sr on F (3−), Sc on F (2−) and Sc on F (−) are left out, since each doesn't hold that charge here, and gives electrons to the conduction band or to distant atoms. F on Sc (4−) and Sr on F (2−) are left out, since each gave no energy, so a limit may in truth lie deeper in the gap. Whether a defect holds a charge was tested only in PBEsol or r²SCAN, so a state that is left out might be held with the Fermi level between r²SCAN's band edge and HSE06's. Both limits lie beyond r²SCAN's own band edges, so such a state could pin the Fermi level sooner. One of the runs for F on Sr (3−) gave no usable energy, so a cheaper form may have been missed. A hole or an electron in a wide orbital that is made of a band's own states is taken to move with that band's edge from r²SCAN to HSE06. The formation energies above include that change, which is 1.06 eV for F on Sc (+, spin 3/2) and 1.06 eV for F on Sc (−, spin 1/2).", "A self-trapped hole in the perfect crystal, which isn't counted here, costs nothing with the Fermi level 1.87 eV above the valence-band top, so by this method it pins the Fermi level there first.", "A self-trapped electron in the perfect crystal, which isn't counted here, costs nothing with the Fermi level 1.24 eV below the conduction-band bottom, so by this method it pins the Fermi level there first."]}, "run_times": {"this_property": ["Our DFT code, r²SCAN single point (11 atoms, 80 k-points): 13 s on 4 vCPUs (Intel Xeon).", "Our DFT code, HSE06 single point with band energies (11 atoms, 45 k-points, bands at 3 k-points): 24 s on 16 vCPUs (AMD EPYC).", "Our DFT code, r²SCAN single point with band energies (11 atoms, 175 k-points, bands at 4 k-points): 20 s on 4 vCPUs (Intel Xeon).", "Our DFT code, r²SCAN DFPT Γ-point phonons, permittivity and Born charges with their ground state (11 atoms, 80 k-points, further k-points of its own for the field's response): 18 s on 16 vCPUs (AMD EPYC).", "pydefect, finite-size charge corrections, 118 runs: 1 to 3 s each on 4 vCPUs, summing to 4.3 min.", "Our DFT code, r²SCAN DFPT permittivity and Born charges with their ground state (11 atoms, 80 k-points, further k-points of its own for the field's response): 9 s on 16 vCPUs (AMD EPYC).", "Our DFT code, RPA@r²SCAN dielectric matrix at one q-point with its ground state (11 atoms, 5 k-points, 1,139 empty bands, 150 eV screening cutoff): 18 s on 16 vCPUs (Intel Xeon).", "Our DFT code, DD-RSH-CAM single point (11 atoms, 45 k-points): 32 s on 16 vCPUs (Intel Xeon).", "Our DFT code, DD-RSH-CAM's screened stand-in single point with band energies (11 atoms, 45 k-points, bands at 3 k-points): 19 s on 16 vCPUs (AMD EPYC).", "Its runs, timed or not, include those on the perfect crystal, and any on an element, but not those behind its hull of competing phases."]}}